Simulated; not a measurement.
{"formula": "CsUV3O11", "space_group": "P2_1/c", "property": "orbital make-up of the electronic states", "method": {"name": "r²SCAN+rVV10, with Löwdin's projections of the states", "program": "our DFT code", "known_error": "In our tests on 61 crystals, our DFT code and VASP agreed within 0.05 eV on a centre and 1 point on a share nine times in ten, but another choice of orbitals often changes a share by 10 to 60% of itself, and typically moves a centre by 0.1 eV, or by 0.3 for an early metal's d and 0.7 for a metal's p."}, "notes": ["Our DFT code projects the states on free atoms' orbitals, made orthogonal by Löwdin's method, and our own script averages over energy, so counts and shares are approximate.", "A shell's centre is the mean energy of the middle 80% of its filled states, over all its element's atoms, and its marks are the means around their 10% and 90% points. Its count includes its share of the bonds, so a formally empty shell has one too.", "What a shell has below the lowest energy that is counted, as in the 2s bands of N, O and F, is left out, so its count can be short.", "Energies are from the valence-band top, and states are counted down to −12 eV, or −17 for Cs 5p. A shell may have gaps between its marks, so its centre is a mean and needn't be a level. Weight in a distant band can pull a mark far out, and the centre too.", "In reality the 5f states of U are much changed by spin–orbit coupling and by correlation, which are left out, so their figures are only a rough guide.", "The shares of the highest filled and the lowest empty state are means over any states that are degenerate with them. Those within 0.3 eV can differ, since a flatter band nearby can outweigh that state.", "The rest of the states lies in shells that aren't named, such as most elements' outer s, or in no orbital, as between the atoms. Most metals' empty p shells aren't projected on, so their neighbours' counts and shares take in part of that weight.", "The empty d shell of Cs isn't projected on, so the other atoms' shares take in part of that weight.", "The d shell of U is wide enough to take in part of the neighbours' states, so its weight in the filled states can be too high.", "These states are calculated without spin–orbit coupling, which would split Cs 5p.", "The remaining notes are on the crystal's structure and ground state.", "Where empty 5f levels set the gap, that in r²SCAN+rVV10 can be far narrower than a hybrid functional's, and we haven't tested it against measurement.", "With spin–orbit coupling a gap in r²SCAN+rVV10 is usually too narrow, so it needn't be nearer the real one than the gap without."], "caution": "The crystal's structure or ground state is in some doubt; see the notes after the results.", "values": {"filled_shells": {"Cs 5p": {"electrons_per_atom": 5.9, "centre_eV": -5.96, "lower_mark_eV": -6.1, "upper_mark_eV": -4.9}, "U 6d": {"electrons_per_atom": 1.6, "centre_eV": -3.12, "lower_mark_eV": -4.8, "upper_mark_eV": -1.6}, "U 5f": {"electrons_per_atom": 2.6, "centre_eV": -1.54, "lower_mark_eV": -3.3, "upper_mark_eV": -0.2}, "V 3d": {"electrons_per_atom": 2.9, "centre_eV": -3.34, "lower_mark_eV": -4.8, "upper_mark_eV": -1.7}, "O 2p": {"electrons_per_atom": 4.7, "centre_eV": -2.27, "lower_mark_eV": -4.5, "upper_mark_eV": -0.5}}, "shares_within_0.3_eV_of_the_valence_band_top_percent": {"O 2p": 84, "U 5f": 11, "V 3d": 1, "the rest": 4}, "shares_within_0.3_eV_of_the_conduction_band_bottom_percent": {"V 3d": 75, "O 2p": 14, "U 5f": 8, "U 6d": 1, "the rest": 2}, "shares_of_the_highest_filled_state_percent": {"O 2p": 93, "U 5f": 3, "V 3d": 1, "the rest": 3}, "shares_of_the_lowest_empty_state_percent": {"V 3d": 85, "O 2p": 8, "U 5f": 4, "U 6d": 2, "the rest": 1}}, "structure": {"cell": {"a": 12.035, "b": 6.799, "c": 11.868, "beta": 108.23}, "sites": [["Cs", "4e", 0.0562, 0.2348, 0.3781], ["U", "4e", 0.3198, 0.5013, 0.193], ["V", "4e", 0.2716, 0.7494, 0.9276], ["V", "4e", 0.274, 0.0042, 0.1786], ["V", "4e", 0.3646, 0.249, 0.9569], ["O", "4e", 0.1312, 0.7448, 0.8822], ["O", "4e", 0.134, 0.0199, 0.1351], ["O", "4e", 0.1625, 0.0092, 0.6418], ["O", "4e", 0.3074, 0.6913, 0.5867], ["O", "4e", 0.3088, 0.6918, 0.7914], ["O", "4e", 0.3075, 0.0049, 0.8969], ["O", "4e", 0.3119, 0.0041, 0.4826], ["O", "4e", 0.3175, 0.1909, 0.0879], ["O", "4e", 0.3201, 0.1905, 0.2971], ["O", "4e", 0.475, 0.5033, 0.2429], ["O", "4e", 0.5031, 0.2451, 0.0014]], "relaxed_in": "r²SCAN+rVV10", "starting_structure": "a measured one from the Crystallography Open Database"}, "ground_state": {"method": "r²SCAN+rVV10", "program": "our DFT code", "energy_above_hull_meV_per_atom": 0, "magnetic_order": "none"}, "notes_on_the_results": {"notes": ["The highest energy at which Cs 5p holds most of the states is −5.76 eV, and the next band begins 0.50 eV above that.", "The remaining notes are on the crystal's structure and ground state.", "The ground state's band edges weren't searched for again with spin–orbit coupling, so its gap with that may be too wide."]}, "run_times": {"this_property": ["Our DFT code, r²SCAN+rVV10 single point with density of states (64 atoms, 36 k-points, 200-point k-mesh for the density of states): 5.6 min on 16 vCPUs (AMD EPYC)."]}}